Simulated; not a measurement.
{"formula": "Y4Se5S", "space_group": "C2/m", "property": "effective masses", "method": {"name": "r²SCAN+rVV10 without spin–orbit coupling or phonons, as the bare bands' conductivity masses, averaged over each edge's carriers at 300 K", "program": "The DFT code and BoltzTraP2 26.3.1"}, "notes": ["A carrier's mass is the harmonic mean over directions.", "The distance to the next band is the least at one k-point, among the states within 0.1 eV of the edge.", "Values are capped at 50 mₑ. A heavier mass is only rough, and the interpolation's noise can make it far too light.", "Coordinates of k are in the reciprocal axes of the conventional cell."], "caution": "Some of these results are doubtful; see the notes after them.", "values": {"electron_mass_mₑ": 0.41, "electron_masses_by_direction_mₑ": {"along c": 0.27, "along b": 0.28, "normal to the bc plane": "over 50"}, "electron_density_of_states_mass_mₑ": 1.1, "effective_density_of_conduction_states_at_300_K_per_cm3": 3e+19, "conduction_bottom_at": "zone-boundary point k = (1, 0, 0)", "distance_to_the_next_conduction_band_eV": 2.06, "hole_mass_mₑ": 0.7, "hole_masses_by_direction_mₑ": {"at 8° from the normal to the bc plane": 0.51, "along b": 0.79, "at 8° from c": 0.98}, "hole_density_of_states_mass_mₑ": 0.7, "effective_density_of_valence_states_at_300_K_per_cm3": 1.5e+19, "valence_top_at": "zone-boundary point k = (1, 0, −0.5)", "distance_to_the_next_valence_band_eV": 0.25}, "structure": {"cell": {"a": 17.724, "b": 4.054, "c": 8.066, "beta": 106.71}, "sites": [["Y", "4i", 0.1785, 0, 0.6216], ["Y", "4i", 0.4958, 0, 0.2426], ["Se", "2a", 0, 0, 0], ["Se", "4i", 0.3355, 0, 0.1547], ["Se", "4i", 0.3389, 0, 0.6412], ["S", "2c", 0, 0, 0.5]], "relaxed_in": "r²SCAN+rVV10", "starting_structure": "a calculated one from the Alexandria database"}, "ground_state": {"method": "r²SCAN+rVV10", "program": "dft", "energy_above_hull_meV_per_atom": 93, "magnetic_order": "none"}, "notes_on_the_results": {"notes": ["Electrons, whose edge lies at the zone-boundary point k = (1, 0, 0): 0.27 mₑ along c, 0.28 along b and 290 normal to the bc plane, with a harmonic mean of 0.41. Their density-of-states mass, with all bands and valleys, is 1.12 mₑ. At the edge's own wavevector, the next band lies 2.23 eV higher. Among the states within 0.1 eV of the edge, that vertical distance falls to about 2.06 eV.", "The gap of these bands, 0.42 eV, is well under HSE06's with spin–orbit coupling, 0.87, so a light band's mass is probably too light.", "The remaining notes are on the crystal's structure and ground state.", "In r²SCAN+rVV10, a gap as narrow as this crystal's is often half the real one, or less."], "on_the_method": {"known_error": "These bands' gap is far from HSE06's, which our tests don't cover, and a light band's mass can then be off by a factor of two or more."}}, "run_times": {"this_property": ["r²SCAN+rVV10 single point with band energies, 6 runs (10 atoms, 96 k-points): from 8 s (bands at 58 k-points) to 25 s (bands at 320 k-points) on 16 vCPUs (AMD EPYC), summing to 98 s.", "r²SCAN+rVV10 single point with band energies (10 atoms, 96 k-points, bands at 1 k-point): 18 s on 4 vCPUs (Intel Xeon).", "BoltzTraP2, band interpolation and Boltzmann transport (10 atoms, 4 bands, 549 irreducible k-points): 25 s on 4 vCPUs (AMD EPYC).", "Together these used 29 vCPU-minutes."]}}